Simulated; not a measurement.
{"formula": "RbLi2BN2", "space_group": "I4/mmm", "property": "spin–orbit splittings at the band edges", "method": {"name": "r²SCAN with spin–orbit coupling", "program": "dft", "known_error": "In our tests on 11 semiconductors with no atom heavier than tellurium, r²SCAN's split-off energies were typically 5% under the measured ones (in Carrier and Wei, arXiv:cond-mat/0403409), while its gaps are usually too narrow, and its spin splittings have had only one test against measurement (Sakano et al., arXiv:1205.3005)."}, "notes": ["The bands, and so the gap, were made self-consistent with spin–orbit coupling, with no atom moved.", "The crystal has an inversion, which with time reversal keeps every level twofold, so no band's spins are split.", "Coordinates of k are in the reciprocal axes of the conventional cell.", "The remaining notes are on the crystal's structure and ground state.", "The gap in r²SCAN is typically 20 to 30% too narrow, by our tests."], "values": {"r²SCAN_gap_without_the_coupling_eV": 3.85, "r²SCAN_gap_with_the_coupling_eV": 3.85, "valence_top_at": "zone-boundary point k = (0, 0, 1)", "conduction_bottom_at": "Γ", "valence_spin_splitting_meV": 0, "valence_spin_splitting_coefficient_α_eV_Å": 0, "conduction_spin_splitting_meV": 0, "conduction_spin_splitting_coefficient_α_eV_Å": 0}, "structure": {"cell": {"a": 4.06, "c": 9.078}, "sites": [["Rb", "2a", 0, 0, 0], ["Li", "4d", 0, 0.5, 0.25], ["B", "2b", 0, 0, 0.5], ["N", "4e", 0, 0, 0.3521]], "relaxed_in": "r²SCAN", "starting_structure": "a calculated one from the Alexandria database"}, "ground_state": {"method": "r²SCAN", "program": "dft", "energy_above_hull_meV_per_atom": 4, "magnetic_order": "none"}, "notes_on_the_results": {"notes": ["Without the coupling, neither edge is a threefold level that lies clear of the other bands, so no split-off energy is given."]}, "run_times": {"this_property": ["r²SCAN+SOC single point with band energies (6 atoms, 128 k-points, with a search for the band edges over many further k-points): 8 s on 16 vCPUs (Intel Xeon)."]}}